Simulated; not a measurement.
{"formula": "CaFeCmHfO6", "space_group": "F-43m", "property": "magnetic ground state among collinear orders", "method": {"name": "r²SCAN+U (U = 2.5 eV on Fe)", "program": "dft", "known_error": "On oxides and halides with a U in our tests, it told rightly whether a magnet has a net moment or is an antiferromagnet in 158 of 184, missed measured ordered moments by 0.3 μB on average, and gave an order to 10 of 11 that really have none."}, "notes": ["The moments are spins alone, and a site's is that within a sphere whose radius is about 0.4 of its atom's shortest bond.", "The values with spin–orbit coupling rest on a further run, with no atom moved and the spins started along c. All the others leave it out.", "Nearly all the compounds of Cm from which the hull is built are copies of like elements' compounds, so a missing competing phase is likelier than usual.", "In our tests on oxides, the gap in r²SCAN with a U missed measured ones by 0.5 eV on average, and was about as often too wide as too narrow.", "With spin–orbit coupling a gap in r²SCAN+U is usually too narrow, so it needn't be nearer the real one than the gap without."], "caution": "Some of these results are doubtful; see the notes after them.", "structure": {"cell": {"a": 7.965}, "sites": [["Ca", "4a", 0, 0, 0], ["Fe", "4c", 0.25, 0.25, 0.25], ["Cm", "4b", 0.5, 0.5, 0.5], ["Hf", "4d", 0.75, 0.75, 0.75], ["O", "24g", 0.004, 0.25, 0.25]], "relaxed_in": "r²SCAN+U (U = 2.5 eV on Fe)", "starting_structure": "a guess, made by putting other elements into another crystal's structure, with its cell estimated from like compounds, by learned potentials and a fit to DFT's volumes"}, "values": {"magnetic_order": "antiferromagnetic", "kind_of_order_is_decided_in_this_method": true, "net_moment_μB_per_formula_unit": 0.0, "site_moments_μB": {"Fe": [3.99, -3.99], "Cm": [6.76, -6.76], "O": [0.09, -0.09]}, "with_spin_orbit": {"sizes_of_spin_moments_μB": {"Fe": 3.98, "Cm": 6.6}}, "without_it_on_the_same_k_points": {"sizes_of_spin_moments_μB": {"Fe": 3.99, "Cm": 6.76}}, "list_of_orders": [{"order": "the ground state's order (spins opposed in 3/4 of the Cm–Fe pairs at 3.45 Å and half of the Cm–Cm pairs at 5.63 Å)", "energy_meV_per_magnetic_atom": -11.6}, {"order": "spins opposed in 1/4 of the Cm–Fe pairs at 3.45 Å and half of the Cm–Cm pairs at 5.63 Å", "energy_meV_per_magnetic_atom": -10.7}, {"order": "spins opposed in half of the Cm–Fe pairs at 3.45 Å and 2/3 of the Cm–Cm pairs at 5.63 Å", "energy_meV_per_magnetic_atom": -3.5}, {"order": "Cm opposed to Fe (spins opposed in all of the Cm–Fe pairs at 3.45 Å and none of the Cm–Cm pairs at 5.63 Å)", "energy_meV_per_magnetic_atom": -2.7}, {"order": "parallel spins", "energy_meV_per_magnetic_atom": 0}]}, "ground_state": {"method": "r²SCAN+U", "program": "dft", "energy_above_hull_meV_per_atom": 231}, "notes_on_the_results": {"notes": ["By their coarse meshes of k-points, the list's energies can be several meV off.", "Spins are opposed in 3/4 of the Cm–Fe pairs at 3.45 Å. The spins form (111) layers 1.1 to 3.4 Å apart, two up and two down. The pairs that O bridges at over 140° are Cm–O–Cm at 5.63 Å (179°), half opposed.", "This is the lowest state found from six collinear starts. The list's distances and energies, per Fe or Cm atom, are from rougher runs with fewer k-points, on the structure relaxed from parallel spins. With the full k-points, and relaxed only where that promised a gain, this state lies 11.5 meV per Fe or Cm atom below parallel spins. Relaxing this order promised next to no gain, so its structure is the one to which the parallel start relaxed. The list leaves out further states, from −2.0 up."]}}